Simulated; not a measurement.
{"formula": "AgCd2GaSe4", "space_group": "I-42m", "property": "quasiparticle band gap", "method": {"name": "G₀W₀ from r²SCAN with the DFT code's correction for the incomplete basis, without phonons or spin–orbit coupling, but for the values that name the coupling", "program": "The DFT code, with the basis correction from", "known_error": "In our tests on 29 compounds of Ag, G₀W₀ from r²SCAN with the basis correction and the self-energy's diagonal alone missed 16 measured band gaps by 0.2 eV on average (by 7% in the median) and by 0.4 at worst, and was too wide in 4 and too narrow in 12. It lay from 0.27 eV below to 0.70 eV above the 13 measured optical gaps, which excitons can lower, and differed from them by 9% in the median. Spin–orbit coupling was included in those tests."}, "notes": ["For the gap with spin–orbit coupling, each band edge is moved as the coupling moves it in r²SCAN."], "values": {"band_gap_eV": 1.71, "gap_type": "direct", "valence_top_at": "Γ", "conduction_bottom_at": "Γ", "least_direct_gap_eV": 1.71, "numerical_error_eV": 0.26, "quasiparticle_weight_at_valence_top": 0.76, "quasiparticle_weight_at_conduction_bottom": 0.79, "gap_between_the_same_states_in_r²SCAN_eV": 0.92, "gap_between_the_same_states_with_bare_exchange_eV": 7.0, "band_gap_with_spin_orbit_eV": 1.66, "least_direct_gap_with_spin_orbit_eV": 1.66}, "measured": ["Measured on AgCd2GaSe4 (phase not stated): band gap 1.7 eV (293 K, approximate value).", "Measured on Cd2GaAgSe4 (Pmn21): band gap 1.7 eV (293 K, optical absorption edge).", "Measured on AgCd2GaSe4 (phase not stated): band gap 1.74 eV (77 K, approximate value)."], "structure": {"cell": {"a": 6.053, "c": 11.533}, "sites": [["Ag", "2a", 0, 0, 0], ["Cd", "4d", 0, 0.5, 0.25], ["Ga", "2b", 0, 0, 0.5], ["Se", "8i", 0.2334, 0.2334, 0.383]], "relaxed_in": "r²SCAN+rVV10", "starting_structure": "a calculated one from the Alexandria database"}, "ground_state": {"method": "r²SCAN+rVV10", "program": "dft", "energy_above_hull_meV_per_atom": 2, "band_gap_eV": 0.88, "magnetic_order": "none"}, "notes_on_the_results": {"notes": ["G₀W₀ starts from r²SCAN without rVV10, whose gap on this structure is 0.92 eV.", "On 64 k-points, with the screening and the empty bands cut off at 100 eV, G₀W₀'s gap is an unconverged 1.42 eV between the final edge states. Extrapolating the mesh, from 32 and 64 points, changes that by +0.06 eV. The DFT code's own correction for the incomplete basis, taken from two further runs on that finer mesh, one without it and one with it and with the program's own choice of bands and screening cutoff, changes it by +0.23 eV. The numerical error is about ±0.26 eV, mostly from the basis. The basis's share of that error isn't measured for this crystal, but is taken as 40% of the correction, and at least 0.25 eV.", "The compact d levels of Ag converge very slowly with the basis in GW, so where they form a band edge, the gap rests on the DFT code's correction for that basis, and may be off by a few tenths of an eV.", "As is usual, this G₀W₀ takes only the self-energy's diagonal, and linearises the quasiparticle equation. The weights Z are from the runs without the basis correction.", "The DFT code gives the quasiparticle levels and their correction for the basis, and our own scripts extrapolate them in k-points and interpolate them onto a denser mesh of k-points."]}, "run_times": {"this_property": ["G₀W₀@r²SCAN quasiparticle energies with their ground state (8 atoms, 32 k-points, 548 bands, 100 eV screening cutoff): 65 s on 4 vCPUs (AMD EPYC).", "G₀W₀@r²SCAN quasiparticle energies with their ground state (8 atoms, 4×4×4 k-mesh, 548 bands, 100 eV screening cutoff): 30 s on 16 vCPUs (AMD EPYC).", "r²SCAN+rVV10 single point with band energies, 2 runs (8 atoms, 5×5×5 k-mesh): 12 s (bands at 1 k-point) and 14 s (bands at 10 k-points) on 4 vCPUs (AMD EPYC).", "G₀W₀@r²SCAN quasiparticle energies without the basis correction, with their ground state (8 atoms, 4×4×4 k-mesh, 548 bands, 100 eV screening cutoff): 3.1 min on 4 vCPUs (Intel Xeon).", "G₀W₀@r²SCAN quasiparticle energies with the basis correction, with their ground state (8 atoms, 4×4×4 k-mesh, 351 bands, 100 eV screening cutoff): 2.3 min on 4 vCPUs (Intel Xeon).", "r²SCAN single point, 2 runs (8 atoms): 9 s (75 k-points) and 14 s (200 k-points) on 4 vCPUs (AMD EPYC).", "r²SCAN single point with band energies, 3 runs (8 atoms, 5×5×5 k-mesh): from 10 s (bands at 3 k-points) to 25 s (bands at 70 k-points) on 4 vCPUs (AMD EPYC), summing to 47 s.", "r²SCAN+SOC single point with band energies (8 atoms, 75 k-points, with a search for the band edges over many further k-points): 20 s on 16 vCPUs (AMD EPYC).", "Together these used 46 vCPU-minutes."]}}